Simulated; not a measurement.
{"formula": "KPt5", "space_group": "P6/mmm", "property": "optical response and colour of a metal", "method": {"name": "r²SCAN", "program": "dft", "known_error": "In our tests on 21 metals, its reflectance near 633 nm missed the measured one by 4 percentage points in the median, but by 19 to 28 in copper, TiN and AuAl₂, and in an earlier test by 38 in VN."}, "notes": ["The spectrum is that of independent particles, without local fields or spin–orbit coupling. The free electrons' damping isn't calculated, but taken as 0.1 eV. The transitions between bands are smeared by 0.1 eV, and their lifetimes, which would smooth peaks and dips, are left out.", "A reflectance is a flat surface's at normal incidence, and the colour is that of its mirror reflection in daylight. They and ε are means over polarisations. The film is free-standing and has that mean ε, and the sunlight is AM1.5G. The sphere is far smaller than the wavelength, and a value for a range is a mean over photon energy.", "The lowest plasmon is taken as the first energy at which ε₁ rises through zero with an ε₂ under 2, or under 5 if that zero is sharp. The strongest peak of energy loss can lie far higher. Over 8 eV ε₁ often grazes zero, so the plasmon can be many eV wide, and another zero could have counted. Its energy hasn't been tested against measurement."], "structure": {"cell": {"a": 5.471, "c": 4.305}, "sites": [["K", "1a", 0, 0, 0], ["Pt", "2c", "1/3", "2/3", 0], ["Pt", "3g", 0.5, 0, 0.5]], "relaxed_in": "r²SCAN", "starting_structure": "a calculated one from the Open Quantum Materials Database"}, "values": {"unscreened_plasma_energy_of_free_electrons_eV": 4.98, "least_unscreened_plasma_energy_over_polarisations_eV": 4.68, "polarisation_of_plasmon_and_onset": "along c", "lowest_plasmon_eV": 21.55, "interband_onset_eV": null, "reflectance_percent": {"450 nm": 62, "550 nm": 63, "633 nm": 66, "650 nm": 66}, "permittivity_at_633_nm": {"ε1": -11, "ε2": 20}, "interband_ε2": {"0.5 eV": 93, "0.75 eV": 64, "1 eV": 51, "1.25 eV": 41, "1.5 eV": 29, "2 eV": 19, "3 eV": 12, "5 eV": 4.3}, "plasmonic_quality_−ε1/ε2_at_633_nm": 0.57, "colour_CIELAB": {"L*": 84, "a*": 1, "b*": 1, "C*": 1}, "sunlight_absorbed_by_an_opaque_piece_percent": 31, "daylight_through_a_10_nm_film_percent": 22, "width_of_hyperbolic_range_eV": 0.0, "absorption_of_a_small_sphere_in_water_um2_per_um3": {"400 to 700 nm": 15, "700 to 1350 nm": 3.8}, "mean_interband_ε2_from_800_to_2500_nm": 52}, "ground_state": {"method": "r²SCAN", "program": "dft", "energy_above_hull_meV_per_atom": 32, "magnetic_order": "none"}, "notes_on_the_results": {"notes": ["The free electrons' plasma energy is 4.98 eV (4.7 across c and 5.5 along c). The plasmon is given for light polarised along c, where the crystal conducts best. That polarisation's ε₁ first rises through zero at 7.45 eV, but with an ε₂ of 2.2 that is too damped to count as a plasmon. With such a loss a zero counts only if its width is under a fifth of its energy, and this one's width is 3.75 eV. The lowest zero that is sharp, or has little loss, is the plasmon at 21.55 eV.", "For light polarised along c, the ε₂ of the transitions between bands is already over 1 at 0.3 eV, the lowest energy that is looked at, so no onset is given. A clear window, in which it stays under 1 just above the plasmon, is looked for only where the plasmon lies under 5 eV.", "At 633 nm, by axis, ε is −6.8 + 19i across c and −20 + 22i along c. Depending on the polarisation, it reflects 61% across c and 75% along c, a contrast of 14 points.", "The absorption of a small sphere of it in water has no strong, clear peak between 0.5 and 5 eV, but rises to 102 μm² per μm³ by 5 eV. The sphere's plasmon needs ε₁ near −3.5 and a small ε₂.", "From 6.77 eV to 7.45 eV, ε₁ is negative for one polarisation and positive for another. But to count as hyperbolic it has to be larger in size than ε₂ in both, and no such range is 0.05 eV wide. Within that stretch it comes nearest at 7.36 eV, where ε is 0.16 + 2.8i across c and −0.13 + 2.2i along c."]}, "run_times": {"this_property": ["r²SCAN single point with independent-particle optics (6 atoms, 640 k-points, 110 bands, k·p interpolation between the k-points): 79 s on 4 vCPUs (Intel Xeon)."]}}